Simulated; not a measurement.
{"material": "amorphous Ti₀.₆La₀.₄O₁.₈ on GaN", "family": "amorphous insulators on GaN and silicon carbide", "design": {"channel": "GaN", "host": "Ti", "guest": "La", "share": 0.4, "nitrogen": 0}, "what": "one periodic stack of amorphous Ti₀.₆La₀.₄O₁.₈ and GaN(0001), with two interfaces", "formula": "Ga120La14Ti21H18N120O72", "method": "Quenched from the melt with the learned potential PET-MAD, and partly relaxed in r²SCAN with the channel's inner planes held. The barriers use this stack's line-up, HSE06 edges for the channel, and dielectric-dependent PBE0 edges for the vibrating glass. The channel is two mirrored halves, whose backs are capped with hydrogen and face each other across a gap.", "check_against_measurements": {"summary": "Barriers for holes were compared with 18 photoemission values from three groups, mostly of simple oxides on GaN. A change of insulator within one group's values was 0.63 eV off, against 1.03 eV for predicting no change, but among the metal oxides alone it was hardly better than predicting no change. Barriers for electrons failed the same check (1.6 eV off, no better than no change), and oxynitrides, the interface's own dipole and the other properties are unchecked.", "properties": {"barrier for holes": {"bar": "missed, with an error in a change of 0.63 eV, where 0.5 was allowed and predicting no change gives 1.03", "least_change_taken_as_resolved": "0.65 eV"}}, "failed": {"barrier for electrons": "an error in a change of 1.63 eV, against a bar of 0.50 and 1.60 for predicting no change"}}, "known_limit": "Against 12 measured cases on GaN and SiC, ten of this method's conduction edges were within about 0.8 eV, as often high as low. MgO's was about 3 eV too low, and that of an oxide of Al and Ti 1.5 eV too high. So a change in the barrier for electrons between insulators was no better than predicting none.", "caveats": ["By our own rule, a cell is partly crystallised if its cations' strongest Bragg peak is over half a perfect crystal's. Glassy ones have 0.15 to 0.4 of it, and some lie between.", "The hybrid's gaps of these glasses can miss those of real films by about 2 eV either way. Silica's is 9.9 eV against a measured 8.9 (Afanas'ev and Stesmans, 2000), and MgO's barriers on GaN are 2.3 eV for holes and 0.1 for electrons, against a measured 1.2 and 2.8 (Supardan and colleagues, 2019)."], "against_photoemission": "This very pair wasn't compared. In the check's TiO₂ on GaN, the insulator's conduction edge over the channel's valence edge is 0.53 eV above one group's measured value, and the barrier for holes is 0.34 eV above one group's measured value. This design may miss by another amount.", "quench_ps": 13.8, "partly_crystallised": false, "strongest_bragg_peak_of_the_cations": 0.234, "barriers_ev": {"electrons": 1.021, "holes": 0.858}, "r2scan_gap_at_one_k_point_ev": 2.344, "largest_force_left_ev_angstrom": 0.098, "structure_from_learned_potential": {"lattice_angstrom": [[9.567, 5.524, 0.0], [-9.567, 5.524, 0.0], [0.0, 0.0, 44.296]], "sites_fractional": [["Ga", 0.0019, 0.5014, 0.632], ["Ga", 0.1706, 0.834, 0.6329], ["Ga", 0.0023, 0.001, 0.6344], ["Ga", 0.1642, 0.3322, 0.6326], ["Ga", 0.3336, 0.6682, 0.6328], ["Ga", 0.3348, 0.1652, 0.6333], ["Ga", 0.5039, 0.5009, 0.6318], ["Ga", 0.6652, 0.8333, 0.6329], ["Ga", 0.4967, 0.9964, 0.6332], ["Ga", 0.6682, 0.3341, 0.632], ["Ga", 0.8398, 0.6709, 0.6308], ["Ga", 0.8326, 0.1663, 0.6355], ["N", 0.1685, 0.6679, 0.6177], ["N", 0.3343, 0.0005, 0.618], ["N", 0.1681, 0.1665, 0.6193], ["N", 0.334, 0.4994, 0.6198], ["N", 0.4996, 0.833, 0.6178], ["N", 0.4995, 0.3319, 0.6184], ["N", 0.6699, 0.6693, 0.6184], ["N", 0.8348, 0.0007, 0.6202], ["N", 0.6662, 0.1646, 0.6201], ["N", 0.8357, 0.5015, 0.6178], ["N", 0.005, 0.8381, 0.6187], ["N", 0.9972, 0.3311, 0.6189], ["Ga", 0.1672, 0.6672, 0.5743], ["Ga", 0.3336, 1.0, 0.5745], ["Ga", 0.1669, 0.1662, 0.575], ["Ga", 0.3333, 0.5001, 0.5749], ["Ga", 0.4997, 0.8334, 0.5744], ["Ga", 0.4996, 0.3326, 0.5745], ["Ga", 0.6671, 0.6674, 0.5743], ["Ga", 0.8338, 0.0004, 0.5755], ["Ga", 0.6668, 0.1658, 0.5753], ["Ga", 0.8339, 0.5001, 0.5741], ["Ga", 0.0014, 0.8347, 0.5746], ["Ga", 0.9991, 0.3326, 0.5749], ["N", 0.0, 0.5, 0.5603], ["N", 0.1667, 0.8333, 0.5603], ["N", 0.0, 0.0, 0.5603], ["N", 0.1667, 0.3333, 0.5603], ["N", 0.3333, 0.6667, 0.5603], ["N", 0.3333, 0.1667, 0.5603], ["N", 0.5, 0.5, 0.5603], ["N", 0.6667, 0.8333, 0.5603], ["N", 0.5, 0.0, 0.5603], ["N", 0.6667, 0.3333, 0.5603], ["N", 0.8333, 0.6667, 0.5603], ["N", 0.8333, 0.1667, 0.5603], ["Ga", 0.0, 0.5, 0.5161], ["Ga", 0.1667, 0.8333, 0.5161], ["Ga", 0.0, 0.0, 0.5161], ["Ga", 0.1667, 0.3333, 0.5161], ["Ga", 0.3333, 0.6667, 0.5161], ["Ga", 0.3333, 0.1667, 0.5161], ["Ga", 0.5, 0.5, 0.5161], ["Ga", 0.6667, 0.8333, 0.5161], ["Ga", 0.5, 0.0, 0.5161], ["Ga", 0.6667, 0.3333, 0.5161], ["Ga", 0.8333, 0.6667, 0.5161], ["Ga", 0.8333, 0.1667, 0.5161], ["N", 0.1667, 0.6667, 0.5017], ["N", 0.3333, 1.0, 0.5017], ["N", 0.1667, 0.1667, 0.5017], ["N", 0.3333, 0.5, 0.5017], ["N", 0.5, 0.8333, 0.5017], ["N", 0.5, 0.3333, 0.5017], ["N", 0.6667, 0.6667, 0.5017], ["N", 0.8333, 1.0, 0.5017], ["N", 0.6667, 0.1667, 0.5017], ["N", 0.8333, 0.5, 0.5017], ["N", 0.0, 0.8333, 0.5017], ["N", 1.0, 0.3333, 0.5017], ["Ga", 0.1667, 0.6667, 0.4575], ["Ga", 0.3333, 1.0, 0.4575], ["Ga", 0.1667, 0.1667, 0.4575], ["Ga", 0.3333, 0.5, 0.4575], ["Ga", 0.5, 0.8333, 0.4575], ["Ga", 0.5, 0.3333, 0.4575], ["Ga", 0.6667, 0.6667, 0.4575], ["Ga", 0.8333, 1.0, 0.4575], ["Ga", 0.6667, 0.1667, 0.4575], ["Ga", 0.8333, 0.5, 0.4575], ["Ga", 0.0, 0.8333, 0.4575], ["Ga", 1.0, 0.3333, 0.4575], ["N", 0.0, 0.5, 0.4431], ["N", 0.1667, 0.8333, 0.4431], ["N", 0.0, 0.0, 0.4431], ["N", 0.1667, 0.3333, 0.4431], ["N", 0.3333, 0.6667, 0.4431], ["N", 0.3333, 0.1667, 0.4431], ["N", 0.5, 0.5, 0.4431], ["N", 0.6667, 0.8333, 0.4431], ["N", 0.5, 0.0, 0.4431], ["N", 0.6667, 0.3333, 0.4431], ["N", 0.8333, 0.6667, 0.4431], ["N", 0.8333, 0.1667, 0.4431], ["Ga", 0.0, 0.5, 0.3989], ["Ga", 0.1667, 0.8333, 0.3989], ["Ga", 0.0, 0.0, 0.3989], ["Ga", 0.1667, 0.3333, 0.3989], ["Ga", 0.3333, 0.6667, 0.3989], ["Ga", 0.3333, 0.1667, 0.3989], ["Ga", 0.5, 0.5, 0.3989], ["Ga", 0.6667, 0.8333, 0.3989], ["Ga", 0.5, 0.0, 0.3989], ["Ga", 0.6667, 0.3333, 0.3989], ["Ga", 0.8333, 0.6667, 0.3989], ["Ga", 0.8333, 0.1667, 0.3989], ["N", 0.1667, 0.6667, 0.3844], ["N", 0.3333, 1.0, 0.3844], ["N", 0.1667, 0.1667, 0.3844], ["N", 0.3333, 0.5, 0.3844], ["N", 0.5, 0.8333, 0.3844], ["N", 0.5, 0.3333, 0.3844], ["N", 0.6667, 0.6667, 0.3844], ["N", 0.8333, 1.0, 0.3844], ["N", 0.6667, 0.1667, 0.3844], ["N", 0.8333, 0.5, 0.3844], ["N", 0.0, 0.8333, 0.3844], ["N", 1.0, 0.3333, 0.3844], ["H", 0.3333, 1.0, 0.3614], ["H", 0.1667, 0.1667, 0.3614], ["H", 0.3333, 0.5, 0.3614], ["H", 0.5, 0.8333, 0.3614], ["H", 0.6667, 0.6667, 0.3614], ["H", 0.6667, 0.1667, 0.3614], ["H", 0.8333, 0.5, 0.3614], ["H", 0.0, 0.8333, 0.3614], ["H", 1.0, 0.3333, 0.3614], ["Ga", 0.9985, 0.4993, 0.0014], ["Ga", 0.1646, 0.8345, 0.0003], ["Ga", 0.0006, 0.0003, 0.0002], ["Ga", 0.1685, 0.3375, 0.002], ["Ga", 0.3338, 0.668, 0.0019], ["Ga", 0.3318, 0.1738, 0.9981], ["Ga", 0.5036, 0.5054, 0.001], ["Ga", 0.6655, 0.8369, 0.0011], ["Ga", 0.499, 0.999, 0.0012], ["Ga", 0.6594, 0.3271, 0.997], ["Ga", 0.8332, 0.668, 0.9998], ["Ga", 0.8376, 0.1688, 0.998], ["N", 0.1655, 0.6675, 0.0149], ["N", 0.332, 0.0047, 0.0132], ["N", 0.1651, 0.1679, 0.0143], ["N", 0.3366, 0.5035, 0.0154], ["N", 0.4994, 0.8339, 0.0159], ["N", 0.4998, 0.3356, 0.0139], ["N", 0.6699, 0.6719, 0.0148], ["N", 0.8343, 0.0022, 0.0137], ["N", 0.6691, 0.1666, 0.0132], ["N", 0.8283, 0.4973, 0.0128], ["N", 0.9982, 0.8328, 0.0151], ["N", 0.9992, 0.3341, 0.0152], ["Ga", 0.1665, 0.6669, 0.0589], ["Ga", 0.333, 0.001, 0.0581], ["Ga", 0.1669, 0.1665, 0.0585], ["Ga", 0.3342, 0.5006, 0.0592], ["Ga", 0.5002, 0.8335, 0.0594], ["Ga", 0.5002, 0.3332, 0.0581], ["Ga", 0.6674, 0.6675, 0.0588], ["Ga", 0.8338, 0.0008, 0.0583], ["Ga", 0.6679, 0.1674, 0.0578], ["Ga", 0.8319, 0.4992, 0.0579], ["Ga", 0.9996, 0.833, 0.0588], ["Ga", 0.9994, 0.3329, 0.0589], ["N", 0.0, 0.5, 0.0731], ["N", 0.1667, 0.8333, 0.0731], ["N", 0.0, 0.0, 0.0731], ["N", 0.1667, 0.3333, 0.0731], ["N", 0.3333, 0.6667, 0.0731], ["N", 0.3333, 0.1667, 0.0731], ["N", 0.5, 0.5, 0.0731], ["N", 0.6667, 0.8333, 0.0731], ["N", 0.5, 0.0, 0.0731], ["N", 0.6667, 0.3333, 0.0731], ["N", 0.8333, 0.6667, 0.0731], ["N", 0.8333, 0.1667, 0.0731], ["Ga", 0.0, 0.5, 0.1173], ["Ga", 0.1667, 0.8333, 0.1173], ["Ga", 0.0, 0.0, 0.1173], ["Ga", 0.1667, 0.3333, 0.1173], ["Ga", 0.3333, 0.6667, 0.1173], ["Ga", 0.3333, 0.1667, 0.1173], ["Ga", 0.5, 0.5, 0.1173], ["Ga", 0.6667, 0.8333, 0.1173], ["Ga", 0.5, 0.0, 0.1173], ["Ga", 0.6667, 0.3333, 0.1173], ["Ga", 0.8333, 0.6667, 0.1173], ["Ga", 0.8333, 0.1667, 0.1173], ["N", 0.1667, 0.6667, 0.1317], ["N", 0.3333, 1.0, 0.1317], ["N", 0.1667, 0.1667, 0.1317], ["N", 0.3333, 0.5, 0.1317], ["N", 0.5, 0.8333, 0.1317], ["N", 0.5, 0.3333, 0.1317], ["N", 0.6667, 0.6667, 0.1317], ["N", 0.8333, 1.0, 0.1317], ["N", 0.6667, 0.1667, 0.1317], ["N", 0.8333, 0.5, 0.1317], ["N", 0.0, 0.8333, 0.1317], ["N", 1.0, 0.3333, 0.1317], ["Ga", 0.1667, 0.6667, 0.1759], ["Ga", 0.3333, 1.0, 0.1759], ["Ga", 0.1667, 0.1667, 0.1759], ["Ga", 0.3333, 0.5, 0.1759], ["Ga", 0.5, 0.8333, 0.1759], ["Ga", 0.5, 0.3333, 0.1759], ["Ga", 0.6667, 0.6667, 0.1759], ["Ga", 0.8333, 1.0, 0.1759], ["Ga", 0.6667, 0.1667, 0.1759], ["Ga", 0.8333, 0.5, 0.1759], ["Ga", 0.0, 0.8333, 0.1759], ["Ga", 1.0, 0.3333, 0.1759], ["N", 0.0, 0.5, 0.1903], ["N", 0.1667, 0.8333, 0.1903], ["N", 0.0, 0.0, 0.1903], ["N", 0.1667, 0.3333, 0.1903], ["N", 0.3333, 0.6667, 0.1903], ["N", 0.3333, 0.1667, 0.1903], ["N", 0.5, 0.5, 0.1903], ["N", 0.6667, 0.8333, 0.1903], ["N", 0.5, 0.0, 0.1903], ["N", 0.6667, 0.3333, 0.1903], ["N", 0.8333, 0.6667, 0.1903], ["N", 0.8333, 0.1667, 0.1903], ["Ga", 0.0, 0.5, 0.2345], ["Ga", 0.1667, 0.8333, 0.2345], ["Ga", 0.0, 0.0, 0.2345], ["Ga", 0.1667, 0.3333, 0.2345], ["Ga", 0.3333, 0.6667, 0.2345], ["Ga", 0.3333, 0.1667, 0.2345], ["Ga", 0.5, 0.5, 0.2345], ["Ga", 0.6667, 0.8333, 0.2345], ["Ga", 0.5, 0.0, 0.2345], ["Ga", 0.6667, 0.3333, 0.2345], ["Ga", 0.8333, 0.6667, 0.2345], ["Ga", 0.8333, 0.1667, 0.2345], ["N", 0.1667, 0.6667, 0.249], ["N", 0.3333, 1.0, 0.249], ["N", 0.1667, 0.1667, 0.249], ["N", 0.3333, 0.5, 0.249], ["N", 0.5, 0.8333, 0.249], ["N", 0.5, 0.3333, 0.249], ["N", 0.6667, 0.6667, 0.249], ["N", 0.8333, 1.0, 0.249], ["N", 0.6667, 0.1667, 0.249], ["N", 0.8333, 0.5, 0.249], ["N", 0.0, 0.8333, 0.249], ["N", 1.0, 0.3333, 0.249], ["H", 0.3333, 1.0, 0.272], ["H", 0.1667, 0.1667, 0.272], ["H", 0.3333, 0.5, 0.272], ["H", 0.5, 0.8333, 0.272], ["H", 0.6667, 0.6667, 0.272], ["H", 0.6667, 0.1667, 0.272], ["H", 0.8333, 0.5, 0.272], ["H", 0.0, 0.8333, 0.272], ["H", 1.0, 0.3333, 0.272], ["O", 0.7342, 0.3035, 0.7308], ["O", 0.6453, 0.8369, 0.9586], ["O", 0.6861, 0.3644, 0.6728], ["Ti", 0.9981, 0.8329, 0.7011], ["O", 0.8308, 0.8263, 0.9124], ["O", 0.5463, 0.5861, 0.8198], ["O", 0.8755, 0.8209, 0.7264], ["O", 0.5638, 0.039, 0.8337], ["O", 0.1503, 0.3111, 0.6744], ["O", 0.9493, 0.4418, 0.8137], ["Ti", 0.3461, 0.6817, 0.7552], ["Ti", 0.1588, 0.6379, 0.6984], ["O", 0.5319, 0.5037, 0.6734], ["O", 0.4624, 0.8355, 0.7779], ["Ti", 0.6611, 0.6814, 0.9347], ["O", 0.0279, 0.6688, 0.9114], ["La", 0.4861, 0.2048, 0.8411], ["La", 0.0449, 0.378, 0.7699], ["O", 0.0047, 0.0016, 0.6776], ["O", 0.6934, 0.1076, 0.7733], ["O", 0.9211, 0.1958, 0.7311], ["O", 0.331, 0.6747, 0.6748], ["La", 0.3481, 0.3839, 0.9243], ["O", 0.3328, 0.6879, 0.9598], ["Ti", 0.3381, 0.011, 0.698], ["Ti", 0.4918, 0.8321, 0.9366], ["O", 0.1837, 0.3685, 0.9611], ["O", 0.0585, 0.2099, 0.7944], ["O", 0.1626, 0.0003, 0.8203], ["Ti", 0.1628, 0.6503, 0.9375], ["O", 0.0063, 0.4943, 0.9588], ["O", 0.1676, 0.9535, 0.7245], ["Ti", 0.7565, 0.1654, 0.7162], ["O", 0.1361, 0.8113, 0.9589], ["O", 0.5125, 0.1851, 0.7836], ["Ti", 0.5162, 0.0204, 0.7615], ["O", 0.7126, 0.3877, 0.8495], ["O", 0.3757, 0.2376, 0.887], ["Ti", 0.5208, 0.9164, 0.8654], ["O", 0.7122, 0.455, 0.7834], ["La", 0.8355, 0.0553, 0.9035], ["O", 0.5777, 0.9832, 0.9065], ["Ti", 0.5856, 0.3155, 0.7535], ["O", 0.4872, 0.9736, 0.96], ["Ti", 0.9949, 0.8436, 0.9355], ["O", 0.427, 0.3279, 0.7485], ["La", 0.3536, 0.436, 0.7118], ["O", 0.4058, 0.7514, 0.8501], ["O", 0.1732, 0.8366, 0.6747], ["Ti", 0.0309, 0.3351, 0.9365], ["O", 0.0344, 0.5211, 0.6725], ["O", 0.0108, 0.7868, 0.779], ["La", 0.3982, 0.0789, 0.9262], ["O", 0.3045, 0.8047, 0.9133], ["O", 0.844, 0.6683, 0.8265], ["Ti", 0.9734, 0.8656, 0.82], ["O", 0.8273, 0.6744, 0.9567], ["O", 0.639, 0.3044, 0.9557], ["O", 0.31, 0.5126, 0.7782], ["O", 0.1882, 0.5234, 0.7254], ["Ti", 0.4991, 0.8258, 0.6978], ["La", 0.7949, 0.4605, 0.9245], ["La", 0.7491, 0.6864, 0.7678], ["O", 0.9374, 0.93, 0.8537], ["O", 0.3187, 0.8024, 0.7244], ["O", 0.1313, 0.9422, 0.9042], ["O", 0.6635, 0.5099, 0.7282], ["O", 0.3484, 0.9643, 0.8677], ["O", 0.8842, 0.1848, 0.9567], ["La", 0.2287, 0.1328, 0.7712], ["O", 0.1562, 0.2135, 0.7267], ["La", 0.1475, 0.1692, 0.856], ["O", 0.341, 0.1444, 0.6749], ["La", 0.0484, 0.4386, 0.8653], ["O", 0.0056, 0.9771, 0.9587], ["O", 0.6423, 0.5505, 0.9058], ["Ti", 0.0255, 0.1673, 0.6984], ["O", 0.8412, 0.1637, 0.6777], ["O", 0.0878, 0.2433, 0.9082], ["O", 0.8507, 0.8929, 0.7965], ["O", 0.6266, 0.8293, 0.6734], ["La", 0.8029, 0.0663, 0.8154], ["La", 0.2846, 0.8201, 0.8179], ["O", 0.8499, 0.6792, 0.6733], ["O", 0.6921, 0.9197, 0.8606], ["Ti", 0.3649, 0.4639, 0.8151], ["Ti", 0.1435, 0.7973, 0.754], ["O", 0.0325, 0.684, 0.7203], ["O", 0.4788, 0.6836, 0.7275], ["O", 0.9409, 0.1925, 0.8565], ["O", 0.5249, 0.5378, 0.9596], ["O", 0.4646, 0.9685, 0.6748], ["O", 0.1692, 0.5183, 0.9136], ["O", 0.1062, 0.708, 0.8533], ["O", 0.3474, 0.2896, 0.8156], ["O", 0.6086, 0.9835, 0.7237], ["Ti", 0.1783, 0.8183, 0.8861], ["Ti", 0.8149, 0.4889, 0.8184], ["O", 0.3323, 0.1981, 0.9564], ["O", 0.3007, 0.9456, 0.7735], ["O", 0.8942, 0.3283, 0.9062], ["O", 0.2461, 0.4284, 0.8467], ["Ti", 0.6949, 0.5153, 0.6891], ["La", 0.6841, 0.7036, 0.8626], ["O", 0.5352, 0.7142, 0.9106], ["O", 0.4653, 0.111, 0.7286], ["O", 0.1768, 0.6628, 0.774]]}, "structure_after_r2scan": {"lattice_angstrom": [[9.567, 5.524, 0.0], [-9.567, 5.524, 0.0], [0.0, 0.0, 44.296]], "sites_fractional": [["Ga", 0.0015, 0.5003, 0.6322], ["Ga", 0.17, 0.8329, 0.6334], ["Ga", 0.0016, 0.9995, 0.6347], ["Ga", 0.1643, 0.3311, 0.633], ["Ga", 0.3331, 0.6674, 0.6329], ["Ga", 0.3345, 0.164, 0.6338], ["Ga", 0.5034, 0.4998, 0.6323], ["Ga", 0.6646, 0.8325, 0.6333], ["Ga", 0.4961, 0.9952, 0.6337], ["Ga", 0.6681, 0.3334, 0.6327], ["Ga", 0.839, 0.6698, 0.6314], ["Ga", 0.8332, 0.1656, 0.6348], ["N", 0.1681, 0.6672, 0.6179], ["N", 0.334, 0.9994, 0.6183], ["N", 0.1676, 0.1652, 0.6195], ["N", 0.3339, 0.4987, 0.6199], ["N", 0.4993, 0.8323, 0.618], ["N", 0.4995, 0.3311, 0.6187], ["N", 0.6694, 0.6683, 0.6187], ["N", 0.8345, 0.9991, 0.6201], ["N", 0.6658, 0.1639, 0.6202], ["N", 0.8353, 0.5007, 0.6181], ["N", 0.0043, 0.8368, 0.619], ["N", 0.9984, 0.3309, 0.6188], ["Ga", 0.1671, 0.6672, 0.5745], ["Ga", 0.3335, 0.9999, 0.5748], ["Ga", 0.1669, 0.1661, 0.5752], ["Ga", 0.3332, 0.5, 0.5751], ["Ga", 0.4998, 0.8335, 0.5746], ["Ga", 0.4996, 0.3325, 0.5748], ["Ga", 0.6671, 0.6674, 0.5747], ["Ga", 0.8337, 0.0, 0.5755], ["Ga", 0.6665, 0.1658, 0.5754], ["Ga", 0.8338, 0.5001, 0.5744], ["Ga", 0.0012, 0.8345, 0.5748], ["Ga", 0.9995, 0.3328, 0.5749], ["N", 0.0, 0.5, 0.5603], ["N", 0.1667, 0.8333, 0.5603], ["N", 0.0, 0.0, 0.5603], ["N", 0.1667, 0.3333, 0.5603], ["N", 0.3333, 0.6667, 0.5603], ["N", 0.3333, 0.1667, 0.5603], ["N", 0.5, 0.5, 0.5603], ["N", 0.6667, 0.8333, 0.5603], ["N", 0.5, 0.0, 0.5603], ["N", 0.6667, 0.3333, 0.5603], ["N", 0.8333, 0.6667, 0.5603], ["N", 0.8333, 0.1667, 0.5603], ["Ga", 0.0, 0.5, 0.5161], ["Ga", 0.1667, 0.8333, 0.5161], ["Ga", 0.0, 0.0, 0.5161], ["Ga", 0.1667, 0.3333, 0.5161], ["Ga", 0.3333, 0.6667, 0.5161], ["Ga", 0.3333, 0.1667, 0.5161], ["Ga", 0.5, 0.5, 0.5161], ["Ga", 0.6667, 0.8333, 0.5161], ["Ga", 0.5, 0.0, 0.5161], ["Ga", 0.6667, 0.3333, 0.5161], ["Ga", 0.8333, 0.6667, 0.5161], ["Ga", 0.8333, 0.1667, 0.5161], ["N", 0.1667, 0.6667, 0.5017], ["N", 0.3333, 1.0, 0.5017], ["N", 0.1667, 0.1667, 0.5017], ["N", 0.3333, 0.5, 0.5017], ["N", 0.5, 0.8333, 0.5017], ["N", 0.5, 0.3333, 0.5017], ["N", 0.6667, 0.6667, 0.5017], ["N", 0.8333, 1.0, 0.5017], ["N", 0.6667, 0.1667, 0.5017], ["N", 0.8333, 0.5, 0.5017], ["N", 0.0, 0.8333, 0.5017], ["N", 1.0, 0.3333, 0.5017], ["Ga", 0.1667, 0.6667, 0.4575], ["Ga", 0.3333, 1.0, 0.4575], ["Ga", 0.1667, 0.1667, 0.4575], ["Ga", 0.3333, 0.5, 0.4575], ["Ga", 0.5, 0.8333, 0.4575], ["Ga", 0.5, 0.3333, 0.4575], ["Ga", 0.6667, 0.6667, 0.4575], ["Ga", 0.8333, 1.0, 0.4575], ["Ga", 0.6667, 0.1667, 0.4575], ["Ga", 0.8333, 0.5, 0.4575], ["Ga", 0.0, 0.8333, 0.4575], ["Ga", 1.0, 0.3333, 0.4575], ["N", 0.0, 0.5, 0.4431], ["N", 0.1667, 0.8333, 0.4431], ["N", 0.0, 0.0, 0.4431], ["N", 0.1667, 0.3333, 0.4431], ["N", 0.3333, 0.6667, 0.4431], ["N", 0.3333, 0.1667, 0.4431], ["N", 0.5, 0.5, 0.4431], ["N", 0.6667, 0.8333, 0.4431], ["N", 0.5, 0.0, 0.4431], ["N", 0.6667, 0.3333, 0.4431], ["N", 0.8333, 0.6667, 0.4431], ["N", 0.8333, 0.1667, 0.4431], ["Ga", 0.0, 0.5, 0.3989], ["Ga", 0.1667, 0.8333, 0.3989], ["Ga", 0.0, 0.0, 0.3989], ["Ga", 0.1667, 0.3333, 0.3989], ["Ga", 0.3333, 0.6667, 0.3989], ["Ga", 0.3333, 0.1667, 0.3989], ["Ga", 0.5, 0.5, 0.3989], ["Ga", 0.6667, 0.8333, 0.3989], ["Ga", 0.5, 0.0, 0.3989], ["Ga", 0.6667, 0.3333, 0.3989], ["Ga", 0.8333, 0.6667, 0.3989], ["Ga", 0.8333, 0.1667, 0.3989], ["N", 0.1667, 0.6667, 0.3844], ["N", 0.3333, 1.0, 0.3844], ["N", 0.1667, 0.1667, 0.3844], ["N", 0.3333, 0.5, 0.3844], ["N", 0.5, 0.8333, 0.3844], ["N", 0.5, 0.3333, 0.3844], ["N", 0.6667, 0.6667, 0.3844], ["N", 0.8333, 1.0, 0.3844], ["N", 0.6667, 0.1667, 0.3844], ["N", 0.8333, 0.5, 0.3844], ["N", 0.0, 0.8333, 0.3844], ["N", 1.0, 0.3333, 0.3844], ["H", 0.3333, 1.0, 0.3614], ["H", 0.1667, 0.1667, 0.3614], ["H", 0.3333, 0.5, 0.3614], ["H", 0.5, 0.8333, 0.3614], ["H", 0.6667, 0.6667, 0.3614], ["H", 0.6667, 0.1667, 0.3614], ["H", 0.8333, 0.5, 0.3614], ["H", 0.0, 0.8333, 0.3614], ["H", 1.0, 0.3333, 0.3614], ["Ga", 0.9984, 0.4987, 0.0009], ["Ga", 0.1621, 0.8314, 0.0], ["Ga", 0.9999, 0.0, 0.0011], ["Ga", 0.168, 0.3366, 0.0021], ["Ga", 0.3327, 0.6671, 0.0018], ["Ga", 0.3317, 0.1728, 0.9977], ["Ga", 0.5028, 0.504, 0.0008], ["Ga", 0.6643, 0.8358, 0.001], ["Ga", 0.4982, 0.9984, 0.0011], ["Ga", 0.6603, 0.3274, 0.9971], ["Ga", 0.8323, 0.6671, 0.9999], ["Ga", 0.8371, 0.1678, 0.9983], ["N", 0.1648, 0.6662, 0.015], ["N", 0.3302, 0.0026, 0.013], ["N", 0.1657, 0.1676, 0.0145], ["N", 0.3363, 0.503, 0.0154], ["N", 0.4984, 0.8331, 0.0159], ["N", 0.4997, 0.3347, 0.0139], ["N", 0.669, 0.671, 0.0148], ["N", 0.833, 0.001, 0.014], ["N", 0.6686, 0.1659, 0.0133], ["N", 0.8289, 0.4972, 0.013], ["N", 0.9974, 0.832, 0.0153], ["N", 0.999, 0.3337, 0.0152], ["Ga", 0.1663, 0.6667, 0.0588], ["Ga", 0.3326, 0.0008, 0.0578], ["Ga", 0.1671, 0.1666, 0.0585], ["Ga", 0.3342, 0.5006, 0.0591], ["Ga", 0.5, 0.8334, 0.0593], ["Ga", 0.5001, 0.3331, 0.0579], ["Ga", 0.6673, 0.6674, 0.0587], ["Ga", 0.8334, 0.0006, 0.0583], ["Ga", 0.6677, 0.1672, 0.0578], ["Ga", 0.832, 0.4992, 0.0578], ["Ga", 0.9995, 0.8328, 0.0588], ["Ga", 0.9994, 0.333, 0.0588], ["N", 0.0, 0.5, 0.0731], ["N", 0.1667, 0.8333, 0.0731], ["N", 0.0, 0.0, 0.0731], ["N", 0.1667, 0.3333, 0.0731], ["N", 0.3333, 0.6667, 0.0731], ["N", 0.3333, 0.1667, 0.0731], ["N", 0.5, 0.5, 0.0731], ["N", 0.6667, 0.8333, 0.0731], ["N", 0.5, 0.0, 0.0731], ["N", 0.6667, 0.3333, 0.0731], ["N", 0.8333, 0.6667, 0.0731], ["N", 0.8333, 0.1667, 0.0731], ["Ga", 0.0, 0.5, 0.1173], ["Ga", 0.1667, 0.8333, 0.1173], ["Ga", 0.0, 0.0, 0.1173], ["Ga", 0.1667, 0.3333, 0.1173], ["Ga", 0.3333, 0.6667, 0.1173], ["Ga", 0.3333, 0.1667, 0.1173], ["Ga", 0.5, 0.5, 0.1173], ["Ga", 0.6667, 0.8333, 0.1173], ["Ga", 0.5, 0.0, 0.1173], ["Ga", 0.6667, 0.3333, 0.1173], ["Ga", 0.8333, 0.6667, 0.1173], ["Ga", 0.8333, 0.1667, 0.1173], ["N", 0.1667, 0.6667, 0.1317], ["N", 0.3333, 1.0, 0.1317], ["N", 0.1667, 0.1667, 0.1317], ["N", 0.3333, 0.5, 0.1317], ["N", 0.5, 0.8333, 0.1317], ["N", 0.5, 0.3333, 0.1317], ["N", 0.6667, 0.6667, 0.1317], ["N", 0.8333, 1.0, 0.1317], ["N", 0.6667, 0.1667, 0.1317], ["N", 0.8333, 0.5, 0.1317], ["N", 0.0, 0.8333, 0.1317], ["N", 1.0, 0.3333, 0.1317], ["Ga", 0.1667, 0.6667, 0.1759], ["Ga", 0.3333, 1.0, 0.1759], ["Ga", 0.1667, 0.1667, 0.1759], ["Ga", 0.3333, 0.5, 0.1759], ["Ga", 0.5, 0.8333, 0.1759], ["Ga", 0.5, 0.3333, 0.1759], ["Ga", 0.6667, 0.6667, 0.1759], ["Ga", 0.8333, 1.0, 0.1759], ["Ga", 0.6667, 0.1667, 0.1759], ["Ga", 0.8333, 0.5, 0.1759], ["Ga", 0.0, 0.8333, 0.1759], ["Ga", 1.0, 0.3333, 0.1759], ["N", 0.0, 0.5, 0.1903], ["N", 0.1667, 0.8333, 0.1903], ["N", 0.0, 0.0, 0.1903], ["N", 0.1667, 0.3333, 0.1903], ["N", 0.3333, 0.6667, 0.1903], ["N", 0.3333, 0.1667, 0.1903], ["N", 0.5, 0.5, 0.1903], ["N", 0.6667, 0.8333, 0.1903], ["N", 0.5, 0.0, 0.1903], ["N", 0.6667, 0.3333, 0.1903], ["N", 0.8333, 0.6667, 0.1903], ["N", 0.8333, 0.1667, 0.1903], ["Ga", 0.0, 0.5, 0.2345], ["Ga", 0.1667, 0.8333, 0.2345], ["Ga", 0.0, 0.0, 0.2345], ["Ga", 0.1667, 0.3333, 0.2345], ["Ga", 0.3333, 0.6667, 0.2345], ["Ga", 0.3333, 0.1667, 0.2345], ["Ga", 0.5, 0.5, 0.2345], ["Ga", 0.6667, 0.8333, 0.2345], ["Ga", 0.5, 0.0, 0.2345], ["Ga", 0.6667, 0.3333, 0.2345], ["Ga", 0.8333, 0.6667, 0.2345], ["Ga", 0.8333, 0.1667, 0.2345], ["N", 0.1667, 0.6667, 0.249], ["N", 0.3333, 1.0, 0.249], ["N", 0.1667, 0.1667, 0.249], ["N", 0.3333, 0.5, 0.249], ["N", 0.5, 0.8333, 0.249], ["N", 0.5, 0.3333, 0.249], ["N", 0.6667, 0.6667, 0.249], ["N", 0.8333, 1.0, 0.249], ["N", 0.6667, 0.1667, 0.249], ["N", 0.8333, 0.5, 0.249], ["N", 0.0, 0.8333, 0.249], ["N", 1.0, 0.3333, 0.249], ["H", 0.3333, 1.0, 0.272], ["H", 0.1667, 0.1667, 0.272], ["H", 0.3333, 0.5, 0.272], ["H", 0.5, 0.8333, 0.272], ["H", 0.6667, 0.6667, 0.272], ["H", 0.6667, 0.1667, 0.272], ["H", 0.8333, 0.5, 0.272], ["H", 0.0, 0.8333, 0.272], ["H", 1.0, 0.3333, 0.272], ["O", 0.7324, 0.2915, 0.7321], ["O", 0.6414, 0.8329, 0.9589], ["O", 0.6859, 0.362, 0.6736], ["Ti", 0.9979, 0.8291, 0.7015], ["O", 0.8286, 0.8235, 0.9136], ["O", 0.5399, 0.5787, 0.821], ["O", 0.8787, 0.8147, 0.728], ["O", 0.5459, 0.0154, 0.8332], ["O", 0.1523, 0.3089, 0.6748], ["O", 0.9549, 0.4385, 0.815], ["Ti", 0.3425, 0.6726, 0.7556], ["Ti", 0.1577, 0.6337, 0.6984], ["O", 0.5298, 0.5009, 0.6739], ["O", 0.4601, 0.8259, 0.7779], ["Ti", 0.6563, 0.6781, 0.9346], ["O", 0.0297, 0.6618, 0.9084], ["La", 0.4826, 0.1945, 0.8399], ["La", 0.0386, 0.3668, 0.7695], ["O", 0.0036, 0.9987, 0.6779], ["O", 0.6897, 0.0933, 0.7765], ["O", 0.9126, 0.1837, 0.7306], ["O", 0.3296, 0.6744, 0.6748], ["La", 0.3446, 0.3821, 0.9235], ["O", 0.3285, 0.6853, 0.96], ["Ti", 0.3379, 0.009, 0.6981], ["Ti", 0.486, 0.8283, 0.9366], ["O", 0.1815, 0.3638, 0.9614], ["O", 0.0507, 0.2006, 0.7951], ["O", 0.1683, 0.0017, 0.821], ["Ti", 0.1616, 0.6471, 0.9357], ["O", 0.0056, 0.4915, 0.9585], ["O", 0.1676, 0.9504, 0.7249], ["Ti", 0.7535, 0.1595, 0.714], ["O", 0.1221, 0.7978, 0.9592], ["O", 0.5122, 0.1783, 0.7839], ["Ti", 0.5184, 0.0131, 0.7621], ["O", 0.7105, 0.3701, 0.8508], ["O", 0.3748, 0.2359, 0.8871], ["Ti", 0.5118, 0.9031, 0.8661], ["O", 0.7109, 0.4415, 0.784], ["La", 0.8279, 0.0482, 0.904], ["O", 0.575, 0.9801, 0.9065], ["Ti", 0.5801, 0.3047, 0.753], ["O", 0.4864, 0.9729, 0.9601], ["Ti", 0.9904, 0.8427, 0.9371], ["O", 0.4225, 0.3212, 0.7495], ["La", 0.3518, 0.4289, 0.7125], ["O", 0.3795, 0.7388, 0.8529], ["O", 0.1718, 0.834, 0.675], ["Ti", 0.0286, 0.3299, 0.9367], ["O", 0.0313, 0.517, 0.6727], ["O", 0.0206, 0.786, 0.7807], ["La", 0.4071, 0.0842, 0.9247], ["O", 0.3023, 0.8052, 0.914], ["O", 0.8356, 0.6467, 0.8271], ["Ti", 0.9882, 0.8483, 0.8244], ["O", 0.8246, 0.6724, 0.9572], ["O", 0.6453, 0.308, 0.9558], ["O", 0.3058, 0.5045, 0.7782], ["O", 0.1848, 0.5187, 0.7254], ["Ti", 0.4962, 0.82, 0.6981], ["La", 0.7946, 0.4585, 0.9233], ["La", 0.7565, 0.6769, 0.7704], ["O", 0.9427, 0.9182, 0.8561], ["O", 0.3161, 0.7978, 0.7245], ["O", 0.1323, 0.9441, 0.9064], ["O", 0.6608, 0.5002, 0.7287], ["O", 0.349, 0.9686, 0.8699], ["O", 0.8833, 0.1805, 0.9574], ["La", 0.2238, 0.1233, 0.7712], ["O", 0.1506, 0.2109, 0.7278], ["La", 0.1486, 0.1604, 0.8565], ["O", 0.3391, 0.1428, 0.6753], ["La", 0.0407, 0.4157, 0.8654], ["O", 0.0041, 0.977, 0.9598], ["O", 0.6403, 0.5476, 0.9056], ["Ti", 0.0243, 0.1639, 0.6982], ["O", 0.8439, 0.1618, 0.6766], ["O", 0.0859, 0.2404, 0.9083], ["O", 0.8457, 0.8677, 0.8014], ["O", 0.6264, 0.8283, 0.6739], ["La", 0.8028, 0.0448, 0.8155], ["La", 0.2816, 0.8178, 0.8175], ["O", 0.8485, 0.6776, 0.6738], ["O", 0.6823, 0.9039, 0.8612], ["Ti", 0.3604, 0.4546, 0.8152], ["Ti", 0.1462, 0.7934, 0.7537], ["O", 0.0319, 0.6797, 0.7207], ["O", 0.4747, 0.6782, 0.727], ["O", 0.934, 0.1771, 0.8574], ["O", 0.5218, 0.534, 0.9596], ["O", 0.4652, 0.9681, 0.6752], ["O", 0.1679, 0.5111, 0.9135], ["O", 0.0892, 0.7555, 0.8495], ["O", 0.3453, 0.2825, 0.8157], ["O", 0.6073, 0.98, 0.7243], ["Ti", 0.1734, 0.8262, 0.8859], ["Ti", 0.81, 0.4718, 0.8191], ["O", 0.3352, 0.1966, 0.9563], ["O", 0.3041, 0.9423, 0.7733], ["O", 0.8878, 0.3179, 0.9067], ["O", 0.2436, 0.4167, 0.8477], ["Ti", 0.693, 0.5132, 0.6895], ["La", 0.6896, 0.6966, 0.8621], ["O", 0.5293, 0.71, 0.9112], ["O", 0.4633, 0.1091, 0.7287], ["O", 0.1762, 0.6578, 0.7743]]}, "definitions": "The barrier for holes is the channel's valence edge less the insulator's, and that for electrons is the insulator's conduction edge less the channel's. By our own rule, the glass's valence edge passes over one filled level for every 20 anions, which in oxides usually puts it 0.2 to 0.7 eV under the highest, and with nitrogen can put it further. Its conduction edge passes over up to as many empty levels that are spread over fewer than ten atoms.", "run_times": ["r²SCAN and HSE06 on the channel's crystal (4 atoms): 11 s on 16 vCPUs (Intel Xeon).", "melt, quench and vibrations of the glass with PET-MAD, 6 runs (98 atoms): 758 to 932 s each on 4 vCPUs (Intel Xeon).", "r²SCAN relaxation of the glass in the DFT code, 6 runs (98 atoms): 260 to 879 s each on 16 vCPUs (AMD EPYC, Intel Xeon).", "levels of the glass in the DFT code, once with HSE06 and twice with dielectric-dependent PBE0, 6 runs (98 atoms): 252 to 942 s each on 16 vCPUs (AMD EPYC, Intel Xeon).", "melt and quench of the insulator on the channel with PET-MAD, 10 runs (275 atoms): 605 to 1,850 s each on 16 vCPUs (AMD EPYC, Intel Xeon).", "r²SCAN relaxation of the stack in the DFT code, 10 runs (365 atoms): 373 to 986 s each on 16 vCPUs (AMD EPYC, Intel Xeon)."]}